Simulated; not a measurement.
{"formula": "GaTi4N2S", "space_group": "P-6m2", "property": "plasma frequency and Fermi velocity", "method": {"name": "r²SCAN", "program": "The DFT code and BoltzTraP2 26.3.1", "known_error": "In our tests on 28 metals, its plasma frequencies missed the measured ones by 13% in the median and were mostly too high, most of all in the magnets Fe and FeSn, at 1.7 and 2.6 times the measured."}, "notes": ["BoltzTraP2 interpolated the bands from 192 irreducible k-points. The sums over the Fermi surface are at 300 K, without spin–orbit coupling. The plasma frequency is Drude's, unscreened. All electrons are taken to have one mean free path λ, which isn't calculated. Correlations that make electrons heavier are left out."], "values": {"plasma_frequency_eV": 3.77, "rms_fermi_velocity_1e5_m_per_s": 3.54, "resistivity_times_mean_free_path_1e-16_ohm_m2": 13.5, "lowest_plasma_frequency_eV": 2.48, "highest_plasma_frequency_eV": 4.27, "resistivity_times_mean_free_path_along_best_axis_1e-16_ohm_m2": 10.6, "resistivity_times_mean_free_path_along_worst_axis_1e-16_ohm_m2": 29.8}, "structure": {"cell": {"a": 3.094, "c": 12.103}, "sites": [["Ga", "1a", 0, 0, 0], ["Ti", "2g", 0, 0, 0.3598], ["Ti", "2h", "1/3", "2/3", 0.1768], ["N", "2i", "2/3", "1/3", 0.2651], ["S", "1d", "1/3", "2/3", 0.5]], "relaxed_in": "r²SCAN", "starting_structure": "a calculated one from the Open Quantum Materials Database"}, "ground_state": {"method": "r²SCAN", "program": "dft", "energy_above_hull_meV_per_atom": 48, "magnetic_order": "none"}, "notes_on_the_results": {"notes": ["The plasma frequency is 4.27 eV in the ab plane and 2.48 along c, with a root mean square of 3.77. On their own k-mesh, these sums have 0.54 states per eV and atom at the Fermi level.", "The resistivity times λ is 10.6 × 10⁻¹⁶ Ω m² in the ab plane and 29.8 along c, with a harmonic mean of 13.5."]}, "run_times": {"this_property": ["r²SCAN single point with band energies, 2 runs (8 atoms, 676 k-points): 19 s (bands at 81 k-points) and 28 s (bands at 192 k-points) on 4 vCPUs (AMD EPYC).", "r²SCAN single point with band energies (8 atoms, 676 k-points, bands at 320 k-points): 13 s on 16 vCPUs (AMD EPYC).", "BoltzTraP2, band interpolation and Boltzmann transport, 2 runs (8 atoms, 6 bands): 4 s (81 irreducible k-points) and 5 s (192 irreducible k-points) on 4 vCPUs (AMD EPYC).", "Together these used 7.2 vCPU-minutes."]}}